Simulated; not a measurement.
{"formula": "K2BiInBr6", "space_group": "R3", "property": "phonon spectrum", "method": {"name": "harmonic phonons by finite displacements in r²SCAN+rVV10", "program": "Our DFT code for the forces and phonopy 4.13 for the interpolation, with our own scripts for the force constants and sums", "known_error": "In our tests of r²SCAN, 11 of 136 crystals with a measured structure had an imaginary mode, and in 7 crystals whose lowest mode was at 20i to 73i cm⁻¹, VASP's lay within 9 cm⁻¹ of it."}, "notes": ["The force constants are from frozen waves at 4 distinct wavevectors, on a superlattice that is at least 16 Å across.", "The LO–TO splitting is from Born charges and ε∞ found by perturbation theory in our DFT code with r²SCAN.", "The optical frequencies at Γ are without the shift of the longitudinal modes.", "The zone's boundary is listed only where a wave doubles the cell.", "The dispersion's lines are in the reciprocal axes of the conventional cell, and run from Γ up to the wave that doubles the primitive cell. A point with * is interpolated, which is least sure for the lowest branches, and can make a real mode imaginary. At ζ = 0 the longitudinal modes have their shift for that direction.", "A negative frequency is an imaginary one.", "Wavevectors q are in the reciprocal axes of the conventional cell.", "The vibrations are calculated without spin–orbit coupling, which can shift them with such heavy atoms.", "The remaining notes are on the crystal's structure and ground state.", "Without spin–orbit coupling, the gap in r²SCAN+rVV10 of a compound of Pb, Bi or Po can be far wider than the real one, as it is in PbTe and Bi₂Te₃.", "With spin–orbit coupling a gap in r²SCAN+rVV10 is usually too narrow, so it needn't be nearer the real one than the gap without."], "structure": {"cell": {"a": 8.025, "c": 20.259}, "sites": [["K", "3a", 0, 0, 0], ["K", "3a", 0, 0, 0.4886], ["Bi", "3a", 0, 0, 0.6995], ["In", "3a", 0, 0, 0.2068], ["Br", "9b", 0.0086, 0.3946, 0.4423], ["Br", "9b", 0.0653, 0.6941, 0.2791]], "relaxed_in": "r²SCAN+rVV10", "starting_structure": "a calculated one from the Alexandria database"}, "values": {"has_imaginary_modes": null, "highest_frequency_cm-1": 168, "optical_frequencies_at_gamma_cm-1": [37, 39, 39, 49, 49, 49, 52, 55, 55, 63, 63, 70, 74, 74, 83, 91, 103, 107, 107, 117, 117, 120, 124, 124, 133, 133, 152], "highest_longitudinal_frequency_at_gamma_cm-1": 168, "frequencies_at_zone_boundary_cm-1": {"q = (1/2, 0, 1/2)": [-2, 16, 25, 30, 32, 40, 47, 49, 53, 57, 60, 63, 65, 68, 71, 76, 80, 83, 99, 102, 111, 112, 118, 122, 126, 127, 128, 133, 156, 162], "q = (0, 0, 3/2)": [10, 22, 22, 31, 32, 32, 50, 53, 53, 58, 58, 66, 66, 68, 70, 75, 78, 78, 98, 109, 109, 112, 120, 120, 127, 127, 128, 128, 153, 165], "q = (0, 1/2, 1)": [14, 17, 22, 24, 29, 34, 39, 44, 46, 50, 55, 58, 59, 64, 69, 73, 76, 86, 96, 101, 109, 115, 119, 121, 124, 129, 131, 133, 140, 155]}, "dispersion_cm-1": {"(ζ, 0, 0)": {"ζ = 0": [0, 0, 0, 37, 39, 39, 49, 49, 50, 52, 55, 55, 63, 67, 70, 74, 83, 84, 91, 103, 107, 109, 117, 120, 123, 124, 133, 133, 152, 168], "ζ = 3/4*": [13, 15, 18, 32, 36, 39, 43, 48, 52, 55, 59, 62, 63, 69, 70, 73, 77, 85, 97, 106, 109, 111, 118, 121, 124, 128, 129, 132, 153, 160], "ζ = 3/2": [14, 17, 22, 24, 29, 34, 39, 44, 46, 50, 55, 58, 59, 64, 69, 73, 76, 86, 96, 101, 109, 115, 119, 121, 124, 129, 131, 133, 140, 155]}, "(ζ, ζ, 0)": {"ζ = 0": [0, 0, 0, 37, 39, 39, 49, 49, 50, 52, 55, 55, 63, 67, 70, 74, 83, 84, 91, 103, 107, 109, 117, 120, 123, 124, 133, 133, 152, 168], "ζ = 1/3*": [13, 17, 20, 26, 32, 36, 40, 46, 51, 55, 58, 60, 62, 67, 69, 75, 79, 86, 98, 102, 110, 112, 118, 121, 123, 126, 130, 133, 151, 158], "ζ = 1/2": [14, 17, 22, 24, 29, 34, 39, 44, 46, 50, 55, 58, 59, 64, 69, 73, 76, 86, 96, 101, 109, 115, 119, 121, 124, 129, 131, 133, 140, 155]}, "(0, 0, ζ)": {"ζ = 0": [0, 0, 0, 38, 39, 39, 49, 49, 49, 53, 55, 55, 63, 63, 74, 74, 78, 83, 99, 107, 107, 107, 117, 117, 124, 124, 133, 133, 152, 167], "ζ = 3/4*": [15, 17, 20, 31, 34, 38, 45, 49, 54, 54, 58, 62, 65, 66, 73, 76, 78, 80, 98, 105, 108, 110, 118, 119, 123, 125, 132, 133, 152, 166], "ζ = 3/2": [10, 22, 22, 31, 32, 32, 50, 53, 53, 58, 58, 66, 66, 68, 70, 75, 78, 78, 98, 109, 109, 112, 120, 120, 127, 127, 128, 128, 153, 165]}}, "density_of_states": {"bin_width_cm-1": 10, "percent_of_modes": [1, 6, 6, 7, 7, 11, 9, 9, 4, 3, 6, 8, 12, 4, 1, 4, 2], "percent_imaginary": "<0.1"}, "mean_frequency_cm-1": null, "zero_point_energy_meV_per_atom": null, "vibrational_entropy_J_per_K_mol_atoms": null, "isochoric_heat_capacity_J_per_K_mol_atoms": null}, "ground_state": {"method": "r²SCAN+rVV10", "program": "our DFT code", "energy_above_hull_meV_per_atom": 71, "magnetic_order": "none"}, "notes_on_the_results": {"notes": ["It isn't settled whether any mode is imaginary. The lowest calculated mode is 2i cm⁻¹ at q = (1/2, 0, 1/2). That mode's stiffness is within the calculation's noise of zero. It has 74% of its kinetic energy on Br and 12% on In. Br moves furthest.", "The sums over the modes don't count as values, since they need every mode to be real, which is in doubt. The sums over the zone give a mean frequency of 79 cm⁻¹, a zero-point energy of 14.8 meV per atom, and at 298 K an entropy of 53.6 and a heat capacity of 24.6 J/(K·mol of atoms)."]}, "run_times": {"this_property": ["Our DFT code, r²SCAN+rVV10 single point (10 atoms, 4×4×4 k-mesh): 8 s on 4 vCPUs (AMD EPYC).", "Our DFT code, r²SCAN+rVV10 single point, 92 runs: from 5 s (10 atoms, 4×4×4 k-mesh) to 30 s (20 atoms, 32 k-points) on 16 vCPUs, summing to 15 min.", "Our DFT code, r²SCAN DFPT permittivity and Born charges with their ground state (10 atoms, 50 k-points, further k-points of its own for the field's response): 17 s on 16 vCPUs (AMD EPYC).", "phonopy, phonon spectrum and thermal properties from given force constants (10 atoms): 4 s on 4 vCPUs (AMD EPYC).", "phonopy, phonon density of states from given force constants (10 atoms): 2 s on 4 vCPUs (AMD EPYC).", "phonopy, phonon dispersion from given force constants (10 atoms): 2 s on 4 vCPUs (AMD EPYC).", "Together these used 4.2 vCPU-hours."]}}